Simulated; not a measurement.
{"formula": "LaMg2Ga4", "space_group": "Immm", "property": "Bader charges", "method": {"name": "r²SCAN, with Bader's analysis of the density", "program": "our DFT code", "known_error": "In our tests on over 100 crystals, our DFT code's and VASP's mean charges of an element differed by 0.01 e in the median, and by about 0.3 e at most, in perchlorates, where our DFT code's match a calculation with all the electrons."}, "notes": ["Sites are numbered by element in the order of the structure's list, and are given only where an element's atoms differ by 0.05 e or more.", "A Bader charge is not an oxidation state: in a salt it's usually smaller, and in an alloy it also counts how the atoms share the space.", "Our own script averages the atoms' charges, and gives any maximum of the density on a bond between two like atoms of a non-metal or metalloid to those atoms.", "Electrons between the atoms, as in an electride, count as an atom's unless the density has a maximum there."], "values": {"mean_charges_e": {"La": 1.41, "Mg": 1.5, "Ga": -1.1}, "charges_of_unlike_sites_e": {"Ga1": -0.98, "Ga2": -1.22}, "mean_basin_volumes_Å3": {"La": 23.3, "Mg": 8.0, "Ga": 28.4}}, "structure": {"cell": {"a": 4.204, "b": 4.309, "c": 16.887}, "sites": [["La", "2a", 0, 0, 0], ["Mg", "4j", 0.5, 0, 0.1859], ["Ga", "4i", 0, 0, 0.4261], ["Ga", "4j", 0.5, 0, 0.3467]], "relaxed_in": "r²SCAN", "starting_structure": "a calculated one from the Alexandria database"}, "ground_state": {"method": "r²SCAN", "program": "our DFT code", "energy_above_hull_meV_per_atom": 11, "magnetic_order": "none"}, "run_times": {"this_property": ["Our DFT code, r²SCAN single point with Bader charges (7 atoms, 576 k-points): 28 s on 4 vCPUs (AMD EPYC)."]}}